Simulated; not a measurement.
{"formula": "CaMnIn4Se8", "space_group": "R3m", "property": "magnetic moments under pressure", "method": {"name": "r²SCAN+rVV10, from cells of slightly less and more volume with the shape and atoms relaxed, at 0 K", "program": "dft", "known_error": "In our tests of r²SCAN on three strongly magnetic metals, the net moment's fall with pressure was within 12% of the measured one in two of them, but three times too small in YFe₂, and in 29 crystals whose d ln m/d ln V was 1 or more, another meta-GGA found no magnetic order in half, and typically differed by a factor of two in the rest."}, "notes": ["The remaining notes are on the crystal's structure and ground state.", "r²SCAN+rVV10 can give a metal moments that are too large, or that the real one lacks, and can choose the wrong order."], "caution": "The crystal's structure or ground state is in some doubt; see the notes after the results.", "values": {"log_moment_slope_with_log_volume": 0.08, "hydrostatic_bulk_modulus_GPa": 57.2}, "structure": {"cell": {"a": 8.131, "c": 19.661}, "sites": [["Ca", "3a", 0, 0, 0], ["Mn", "3a", 0, 0, 0.3769], ["In", "3a", 0, 0, 0.7615], ["In", "9b", 0.1617, 0.8383, 0.2156], ["Se", "3a", 0, 0, 0.1396], ["Se", "3a", 0, 0, 0.6246], ["Se", "9b", 0.1521, 0.8479, 0.466], ["Se", "9b", 0.1849, 0.8151, 0.9618]], "relaxed_in": "r²SCAN+rVV10", "starting_structure": "a calculated one from the Alexandria database"}, "ground_state": {"method": "r²SCAN+rVV10", "program": "dft", "energy_above_hull_meV_per_atom": 71, "magnetic_order": "antiferromagnetic"}, "notes_on_the_results": {"notes": ["With 2% less and more volume (steps of 0.02 in ln V), and the shape and atoms relaxed, in the same magnetic order, the pressure changes by +1.19 and −1.10 GPa, which is a bulk modulus of 57.2 GPa. Each 1% of volume changes a by 0.28% and c by 0.43%.", "The integral of the spin density's size, which is 0.35 μB per atom, changes by −0.17% when squeezed and by +0.16% when stretched, so d ln m/d ln V is 0.08.", "The remaining notes are on the crystal's structure and ground state.", "The ground state's bands, in r²SCAN+rVV10, touch or overlap only slightly, and that functional can close a real gap."]}, "run_times": {"this_property": ["r²SCAN+rVV10 relaxation in a fixed cell, 9 runs (28 atoms, 108 k-points, spin-polarised): from 2.5 min (4 steps) to 5.9 min (5 steps) on 16 vCPUs (Intel Xeon), summing to 35 min."]}}